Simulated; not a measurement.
{"step": "N2* → 2 N*", "covered_by": "NH*, 8 in the cell, or 7.8 a nm²", "face": "Ir(111)", "about": "Part of a network of reactions for the thermal atomic layer deposition of Ir on itself. The slab was cut from the crystal at rev-vdW-DF2's lattice (a = 3.859 Å), and is 11.1 Å thick, with its lowest 67% of atoms held. In rev-vdW-DF2's tests of this slab with Cl, CO and an adatom, a finer k-mesh than the energies' moved an energy of adsorption by up to 0.02 eV (1.0%), a wider cell (where the site was the same) by 0.05 eV (2.3%), and more held layers by 0.06 eV (2.9%), where the percentages are of those energies' mean size.", "method": "Plane-wave PAW DFT in our DFT code. rev-vdW-DF2 made the structures and vibrations, from starts that learned potentials proposed, and r²SCAN+rVV10, optB88-vdW and RPBE are single points on those structures. optB88-vdW is close kin to rev-vdW-DF2, so their agreement shows little. RPBE has no dispersion, so it binds large fragments too weakly, to the slab and to each other. A star marks what is adsorbed. Energies are electronic, with no zero-point energy unless they say so. PET-MAD ran with D3 dispersion. The slab is Ir96, with its lowest 64 atoms held, in a cell of 1.03 nm² by 27.5 Å, with a dipole correction. Its k-mesh is 2×2 shifted for structures and 3×3 shifted for energies, which are extrapolated from a Gaussian smearing of 0.2 eV. Each energy had a search for lower electronic states. rev-vdW-DF2's also tested for a magnet, and the other methods have spin only where it found one. In a bond or a structure the slab's atoms are marked (s) and the layer's (l), and z is from the slab's highest atom under the layer alone. Atoms count as bonded within 1.22 times the sum of their covalent radii plus 0.1 Å, and hollows of different stacking aren't told apart. Wavenumbers are with the slab held still, so by the reduced mass the stretch of a bond to one of its atoms is too low, by up to about half where that atom is much the lighter. The layer is held still too, so the stretch of a heavy atom's bond to one of its light atoms can be several times too low. The layer's copies are spectators, and whatever the equation names is added to them. Every structure has that same count, which stay whole on the slab but are arranged anew, and its energy is taken against the layer alone, as its own search arranged it, which needn't be the lowest way. What is added can squeeze the spectators into the rest of a small cell, which can cost more than on a wide face at this coverage. Only a metal atom that is added, bare or in a complex, may bond to spectators, and not if one of its ligands is their like. Any other bond to one counts as another species, and so as another step. Whether such a layer would form, or last at a process's temperature, isn't tested here. Each reactant and product is at its lowest found, in a cell of its own with the whole layer.", "the_layer_alone_in_rev-vdW-DF2": {"copies_by_their_bonds": {"N to 3 Ir": 8}}, "search": "The learned potential PET-MAD began 18 scans and 40 guesses with the bonds half made, tried tops in 112 further arrangements of the spectators, and refined the lowest. DFT tried 3 of its lowest paths, and a lower one may exist. Moves between sites, of the spectators too, are taken to be faster than the step.", "known_errors": ["Against 15 barriers of small molecules on Ru, Rh, Ir and NiAl, derived from measurements (three are those of functionals that match molecular beams, one of them RPBE), the mean absolute error was 0.41 eV (46% of the mean size) in rev-vdW-DF2, 0.50 (55%) in r²SCAN+rVV10, 0.35 (39%) in optB88-vdW and 0.16 (18%) in RPBE. On average rev-vdW-DF2 put the 7 from the gas 0.56 eV (77%) too low, the 5 splittings on the surface 0.29 eV (31%) too low and the 3 recombinations 0.28 eV (22%) too high. In rev-vdW-DF2, 29 differences between them of over 0.2 eV (0.87 on average) were 58% off, and 86% had the right sign. So rev-vdW-DF2 missed our pass mark (0.2 eV and 25%, with differences under 50% off and 85% right in sign). RPBE met it. Trends between faces are barely tested. No measured case had a halogen, a precursor or a large ligand, or was on Mo or a silicide.", "That check is of clean faces. Among spectators only two values were checked, water's binding among O on Ru and CO's barrier to burning among O on Rh (with 0.44 of a layer, against the measured 0.5), and the mean absolute error was 0.18 eV (20% of the mean size) in rev-vdW-DF2, 0.33 (37%) in r²SCAN+rVV10, 0.18 (21%) in optB88-vdW and 0.27 (30%) in RPBE. These are too few for a pass.", "A lower arrangement may exist. A fragment that is no step's reactant has seldom had such a start.", "Of 161 random states and tops on covered faces, a search twice as long from another seed found one lower by over 0.1 eV for 29 (18%), by 1.12 eV at most, and only a higher one for 25. It found one for 1 of the 2 that had none.", "In 14 random cases with no spin in the narrower cells, VASP's r²SCAN+rVV10 gave the saddles' heights over their two ends within 0.008 eV of this program's on average (1.0% of their mean size), and 0.04 eV at worst."], "outcome": "The top is a saddle that was converged on DFT's forces, with a negative curvature along its mode. DFT relaxations from its two sides gave the structures before and after it. Those could stop at 0.05 eV/Å, so either may be a shelf and no true minimum.", "top_above_the_reactants_eV": {"covered": {"rev-vdW-DF2": 3.51, "r²SCAN+rVV10": 3.66, "optB88-vdW": 3.63, "RPBE": 3.84, "range": "0.33 eV, 9% of their mean size (0.15 eV without RPBE)"}, "clean": {"rev-vdW-DF2": 2.45, "r²SCAN+rVV10": 2.57, "optB88-vdW": 2.54, "RPBE": 2.76}}, "top_above_the_free_molecule_eV": {"covered": {"rev-vdW-DF2": 3.07, "r²SCAN+rVV10": 3.06, "optB88-vdW": 3.22, "RPBE": 4.0, "range": "0.94 eV, 28% of their mean size (0.16 eV without RPBE)", "signs": "agree"}, "clean": {"rev-vdW-DF2": 1.82, "r²SCAN+rVV10": 1.8, "optB88-vdW": 1.94, "RPBE": 2.59}}, "top_above_the_products_eV": {"covered": {"rev-vdW-DF2": 1.88, "r²SCAN+rVV10": 2.08, "optB88-vdW": 1.85, "RPBE": 1.85, "range": "0.23 eV, 12% of their mean size (0.23 eV without RPBE)"}, "clean": {"rev-vdW-DF2": 2.52, "r²SCAN+rVV10": 2.74, "optB88-vdW": 2.46, "RPBE": 2.38}}, "reaction_energy_eV": {"covered": {"rev-vdW-DF2": 1.63, "r²SCAN+rVV10": 1.58, "optB88-vdW": 1.78, "RPBE": 1.99, "range": "0.41 eV, 23% of their mean size (0.20 eV without RPBE)", "signs": "agree"}, "clean": {"rev-vdW-DF2": -0.07, "r²SCAN+rVV10": -0.17, "optB88-vdW": 0.08, "RPBE": 0.38}}, "rise_of_the_top_from_the_clean_face_eV": {"rev-vdW-DF2": 1.25, "r²SCAN+rVV10": 1.26, "optB88-vdW": 1.28, "RPBE": 1.41, "range": "0.16 eV, 12% of their mean size (0.03 eV without RPBE)", "signs": "agree"}, "rates": {"about": "By transition-state theory, at kT/h over the highest in free energy of the top and the two sides, with no tunnelling, diffusion or count of equivalent paths. Where two fragments meet, a constant is per site, and is to be multiplied by both coverages. The adsorbate's atoms vibrate harmonically on a rigid slab, with imaginary modes and those under 50 cm⁻¹ raised to that, which understates the entropy of what is loosely bound. They leave out the layer's own vibrations and the entropy of its arrangements.", "°C": [200, 300, 400], "forward": {"rev-vdW-DF2_zero_point_change_to_the_top_eV": -0.08, "rev-vdW-DF2_prefactor_over_the_top_at_300_°C_per_s": "1.0e+12", "log10_rate_constant_per_s": {"rev-vdW-DF2": [-24.6, -18.2, -13.7], "r²SCAN+rVV10": [-26.2, -19.5, -14.8], "optB88-vdW": [-25.9, -19.2, -14.6], "RPBE": [-28.1, -21.1, -16.1], "range": [3.5, 2.9, 2.4], "range_without_RPBE": [1.6, 1.3, 1.1]}}, "backward": {"rev-vdW-DF2_zero_point_change_to_the_top_eV": -0.06, "rev-vdW-DF2_prefactor_over_the_top_at_300_°C_per_s": "1.8e+13", "log10_rate_constant_per_s": {"rev-vdW-DF2": [-6.2, -2.7, -0.3], "r²SCAN+rVV10": [-8.4, -4.5, -1.8], "optB88-vdW": [-5.9, -2.5, -0.1], "RPBE": [-5.9, -2.5, -0.1], "range": [2.5, 2.0, 1.7], "range_without_RPBE": [2.5, 2.0, 1.7]}}, "from_the_gas": {"about": "Of an ideal gas that is trapped at every collision, and then either leaves or takes this step, on 15 sites a nm². It assumes a free way to where the path begins, which may be a ready hole in the layer, so the real chance may be orders of magnitude lower.", "collisions_per_site_and_s_at_10_Pa": [15000.0, 14000.0, 13000.0], "log10_chance_per_collision_if_the_way_in_is_free": {"rev-vdW-DF2": [-36.2, -30.4, -26.4], "r²SCAN+rVV10": [-36.1, -30.4, -26.3], "optB88-vdW": [-37.8, -31.8, -27.5], "RPBE": [-46.1, -38.6, -33.3], "range": [10.0, 8.2, 7.0], "range_without_RPBE": [1.7, 1.4, 1.2]}}}, "in_rev-vdW-DF2": {"apart": {"N2*": "N to 1 Ir", "N*": "N to 3 Ir"}, "along_the_path": {"before": {"eV_against_the_top_on_the_structures_mesh": -2.52, "parting_N1–N2_Å": 1.18, "bonded": "N to 1 Ir (×2)"}, "top": {"eV_against_the_top_on_the_structures_mesh": 0.0, "parting_N1–N2_Å": 1.89, "bonded": "N to 2 Ir; N to 3 Ir"}, "after": {"eV_against_the_top_on_the_structures_mesh": -1.5, "parting_N1–N2_Å": 2.73, "bonded": "N to 3 Ir (×2)"}}, "at_the_top": {"bonds_to_the_slab_Å": {"N1–Ir(s)": [1.92, 2.06], "N2–Ir(s)": [2.0, 2.01, 2.42]}, "bader_charge_e": -1.17, "bader_charges_e": {"N1": -0.57, "N2": -0.6}, "work_function_eV": {"the_layer_alone": 2.9, "with_it": 3.21}, "wavenumbers_cm-1": "565i 224 343 442 582 594", "to_the_nearest_spectators_Å": ["N2–N(l) 2.90", "N2–N(l) 3.06", "N2–N(l) 3.15"], "structure_Å": "N1 0.00 0.00 1.38; N2 1.89 0.15 1.36; Ir(s) -0.44 -1.13 -0.11; Ir(s) 0.90 1.16 -0.07; Ir(s) 2.28 -1.16 -0.09; Ir(s) 3.62 1.14 -0.02; N(l) 2.30 -2.72 1.19; N(l) 3.48 2.76 1.19; N(l) 5.03 0.24 1.18"}}, "notes": ["In RPBE the reactant lies above the free molecule at this structure, so barriers and rates from that state mean little there."], "run_times": ["a search for a fragment's layers with the learned potential PET-MAD (136 atoms): 1,955 s on 16 vCPUs (AMD EPYC).", "anneals by molecular dynamics, and relaxations with a learned potential, and not DFT (112 atoms): 103 s on one shared H100.", "relaxations with a learned potential, and not DFT (112 atoms): 1 s on one shared H100.", "rev-vdW-DF2 relaxation of a slab in our DFT code, 5 runs (112 atoms): 80 to 98 s each on 16 vCPUs (AMD EPYC).", "rev-vdW-DF2 single point on a slab in our DFT code, with a search for lower electronic states, 3 runs (112 to 114 atoms): 135 to 625 s each on 16 vCPUs (AMD EPYC, Intel Xeon).", "a search for a fragment's poses with the learned potential PET-MAD (98 atoms): 188 s on 16 vCPUs (AMD EPYC).", "a search for a step's saddles with the learned potential PET-MAD, 2 runs (98 to 114 atoms): 772 to 2,238 s each on 16 vCPUs (AMD EPYC).", "a search for a fragment's poses among spectators with the learned potential PET-MAD (114 atoms): 236 s on 16 vCPUs (AMD EPYC).", "rev-vdW-DF2 search for a saddle and its ends in our DFT code, with the learned potential PET-MAD choosing the steps (114 atoms): 1,310 s on 16 vCPUs (AMD EPYC).", "r²SCAN+rVV10 single point on a slab in our DFT code, with a search for lower electronic states, 2 runs (112 to 114 atoms): 229 to 544 s each on 16 vCPUs (AMD EPYC, Intel Xeon).", "optB88-vdW single point on a slab in our DFT code, with a search for lower electronic states, 2 runs (112 to 114 atoms): 57 to 86 s each on 16 vCPUs (AMD EPYC).", "RPBE single point on a slab in our DFT code, with a search for lower electronic states, 2 runs (112 to 114 atoms): 57 to 84 s each on 16 vCPUs (AMD EPYC).", "rev-vdW-DF2 force constants of an adsorbate by finite differences in our DFT code (114 atoms): 1,226 s on 16 vCPUs (Intel Xeon)."]}